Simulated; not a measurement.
{"formula": "K2FeGe3Se8", "space_group": "P2_1", "property": "relaxed structure and ground state", "method": {"name": "r²SCAN", "program": "dft", "in_general": "The crystal is relaxed with density functional theory in a plane-wave PAW code, using r²SCAN, a meta-GGA functional, with spin. DFT starts from a learned potential's guess (PET-MAD or PET-OMat) where that lies near the starting structure, and from the starting structure too where the guess goes far. A few collinear magnetic orders are tried wherever a moment survives, and the relaxation keeps the starting symmetry unless such an order lowers it. All this is at 0 K, for perfectly ordered crystals, without zero-point energy, spin–orbit coupling, a Hubbard U or long-range dispersion forces."}, "structure": {"cell": {"a": 7.48, "b": 12.611, "c": 17.708, "beta": 97.17}, "sites": [["K", "2a", 0.2157, 0, 0.0779], ["K", "2a", 0.2332, 0.6182, 0.5744], ["K", "2a", 0.2471, 0.668, 0.2047], ["K", "2a", 0.2477, 0.9613, 0.6953], ["Fe", "2a", 0.0094, 0.3148, 0.0916], ["Fe", "2a", 0.4463, 0.8175, 0.3895], ["Ge", "2a", 0.0478, 0.2923, 0.598], ["Ge", "2a", 0.2508, 0.2705, 0.928], ["Ge", "2a", 0.2719, 0.2476, 0.266], ["Ge", "2a", 0.2739, 0.3561, 0.4293], ["Ge", "2a", 0.3153, 0.3785, 0.7708], ["Ge", "2a", 0.4851, 0.8355, 0.8912], ["Se", "2a", 0.0082, 0.8824, 0.5247], ["Se", "2a", 0.0335, 0.1749, 0.1881], ["Se", "2a", 0.0327, 0.7353, 0.0367], ["Se", "2a", 0.0624, 0.4384, 0.6867], ["Se", "2a", 0.2059, 0.6872, 0.3922], ["Se", "2a", 0.2269, 0.9409, 0.891], ["Se", "2a", 0.228, 0.4289, 0.3026], ["Se", "2a", 0.2551, 0.4401, 0.0988], ["Se", "2a", 0.2741, 0.196, 0.8043], ["Se", "2a", 0.2953, 0.4518, 0.8945], ["Se", "2a", 0.3062, 0.175, 0.3924], ["Se", "2a", 0.3105, 0.1909, 0.6029], ["Se", "2a", 0.404, 0.9138, 0.2668], ["Se", "2a", 0.4386, 0.73, 0.7749], ["Se", "2a", 0.4837, 0.9369, 0.4999], ["Se", "2a", 0.4948, 0.2001, 0.0114]], "relaxed_in": "r²SCAN", "starting_structure": "a calculated one from the Materials Project", "before_relaxation": {"space_group": "P2_1", "cell": {"a": 7.582, "b": 12.625, "c": 17.846, "beta": 95.96}, "sites": [["K", "2a", 0.2229, 0, 0.0796], ["K", "2a", 0.2371, 0.6272, 0.5769], ["K", "2a", 0.2416, 0.6771, 0.2055], ["K", "2a", 0.258, 0.961, 0.6949], ["Fe", "2a", 0.0072, 0.3177, 0.0915], ["Fe", "2a", 0.4475, 0.8212, 0.3933], ["Ge", "2a", 0.0466, 0.2978, 0.5969], ["Ge", "2a", 0.2521, 0.2724, 0.9267], ["Ge", "2a", 0.2663, 0.2475, 0.2649], ["Ge", "2a", 0.2718, 0.3609, 0.4273], ["Ge", "2a", 0.3112, 0.3852, 0.7688], ["Ge", "2a", 0.4876, 0.8374, 0.8935], ["Se", "2a", 0.0084, 0.8927, 0.5247], ["Se", "2a", 0.0278, 0.1772, 0.1863], ["Se", "2a", 0.0289, 0.7333, 0.034], ["Se", "2a", 0.0569, 0.4449, 0.6875], ["Se", "2a", 0.2132, 0.6924, 0.3937], ["Se", "2a", 0.2235, 0.943, 0.8922], ["Se", "2a", 0.2246, 0.4322, 0.2998], ["Se", "2a", 0.2452, 0.4403, 0.0973], ["Se", "2a", 0.2774, 0.1991, 0.8014], ["Se", "2a", 0.2897, 0.4571, 0.894], ["Se", "2a", 0.2993, 0.1762, 0.3925], ["Se", "2a", 0.3161, 0.1976, 0.6], ["Se", "2a", 0.4106, 0.922, 0.2736], ["Se", "2a", 0.4441, 0.7281, 0.7779], ["Se", "2a", 0.4829, 0.9402, 0.5033], ["Se", "2a", 0.4987, 0.2022, 0.0069]]}}, "values": {"volume_Å3_per_atom": 29.59, "density_g_per_cm3": 3.94, "formation_energy_eV_per_atom": -0.658, "cohesive_energy_eV_per_atom": 3.39, "band_gap_eV": 0.77, "least_direct_gap_eV": 0.82, "magnetic_order": "antiferromagnetic", "net_spin_moment_μB_per_formula_unit": 0.0, "largest_atomic_spin_moment_μB": 3.33}, "notes_on_the_results": {"notes": ["Relaxed K₂FeGe₃Se₈: space group P2_1, 56 atoms in the primitive cell, 29.59 Å³ per atom, 3.94 g/cm³", "Neighbours: K1 has 8 Se at 3.35 to 3.96 Å [2 more Se at 4.47 to 4.50 Å]. K2 has 7 Se at 3.32 to 3.95 Å [1 more Se at 4.21 Å]. K3 has 7 Se at 3.31 to 3.90 Å and 1 Fe at 3.91 Å [2 more Se at 4.45 to 4.51 Å]. K4 has 8 Se at 3.39 to 4.09 Å and 1 Ge at 4.02 Å [1 more Se at 4.55 Å]. Fe1 and Fe2 have 4 Se at 2.41 to 2.47 Å [FeSe₄ tetrahedron, angles 96 to 116°]. Ge1, Ge2, Ge3, Ge4, Ge5 and Ge6 have 4 Se at 2.30 to 2.44 Å [GeSe₄ tetrahedron, angles 96 to 118°]. Se1, Se7 and Se9 have 2 Ge at 2.38 to 2.44 Å (83 to 100° apart) and 3 K at 3.46 to 3.94 Å. Se2, Se8 and Se12 have 1 Ge at 2.30 to 2.34 Å, 1 Fe at 2.41 to 2.45 Å (Ge–Se–Fe 97 to 105°) and 1 K at 3.35 to 3.44 Å. Se3 has 1 Ge at 2.33 Å, 1 Fe at 2.47 Å (Ge–Se–Fe 99°) and 3 K (1 at 3.31, 1 at 3.65 and 1 at 3.93 Å). Se4, Se11 and Se16 have 2 Ge at 2.37 to 2.42 Å (84 to 99° apart) and 1 K at 3.37 to 3.57 Å. Se5, Se6 and Se13 have 1 Ge at 2.32 to 2.34 Å, 1 Fe at 2.43 to 2.47 Å (Ge–Se–Fe 98 to 104°) and 2 K at 3.32 to 3.63 Å. Se10 has 2 Ge at 2.40 Å (83° apart) and 2 K at 3.68 and 3.96 Å. Se14 has 2 Ge at 2.38 and 2.44 Å (100° apart) and 2 K at 3.47 and 3.95 Å. Se15 has 1 Ge at 2.31 Å, 1 Fe at 2.46 Å (Ge–Se–Fe 100°) and 2 K at 3.48 and 4.09 Å. The shortest Ge–Ge distance is 3.19 Å and Fe–Ge 3.55 Å.", "DFT ends in this structure both from the starting structure and from a learned potential's guess.", "Formation energy: −0.658 eV per atom, from bcc K (space group Im-3m), ferromagnetic bcc Fe (space group Im-3m), Ge (space group Fd-3m) and trigonal Se (space group P3_121).", "Magnetism: antiferromagnetic, with no net moment. Spins are opposed in all of the Fe1–Fe1 pairs at 7.08 Å and in all of the Fe2–Fe2 pairs at 7.41 Å. The moments within atomic spheres, whose radii are about 0.4 of each atom's shortest bond and so grow with it, are Fe1 ±3.33, Fe2 ±3.33, Se2 ±0.04, Se3 ±0.04, Se5 ±0.04, Se6 ±0.04, Se8 ±0.04, Se12 ±0.05, Se13 ±0.04, Se15 ±0.04 μB. With these spins parallel, the net moment is 4.00 μB per formula unit, which counts the spin outside the spheres too.", "This is the lowest state found from 23 collinear starts. On the structure relaxed from parallel spins, rougher runs with fewer k-points give the states these energies in meV per Fe, by the share of pairs that are opposed: all of Fe1–Fe1 at 7.08 Å, none of Fe2–Fe2 at 7.41 Å, all of Fe1–Fe1 at 7.48 Å and all of Fe1–Fe2 at 8.57 Å, −4.1; this order (all of Fe1–Fe1 at 7.08 Å, all of Fe2–Fe2 at 7.41 Å, all of Fe1–Fe1 at 7.48 Å and all of Fe1–Fe2 at 8.57 Å), −4.0; none of Fe1–Fe1 at 7.08 Å, all of Fe2–Fe2 at 7.41 Å, all of Fe1–Fe1 at 7.48 Å and none of Fe1–Fe2 at 8.57 Å, −3.7; parallel, 0. With the full k-points, and relaxed only where that promised a gain, this state lies 4.0 meV per Fe below parallel spins. Relaxing this order promised next to no gain, so its structure is the one to which the parallel start relaxed. The order that is lowest in the list ends 0.3 meV per Fe above this one. The list leaves out further states, from −3.4 up.", "Band gap (r²SCAN): 0.77 eV, indirect. The least direct gap is 0.82 eV. That is in the zone of the magnetic cell, which is twice as large as the crystal's primitive cell and folds its bands."]}, "run_times": {"this_calculation": ["The learned potential PET-OMat, first guess at the structure, which DFT may not use (56 atoms): 21 s on 4 vCPUs (AMD EPYC).", "r²SCAN single point, 36 runs: from 28 s (56 atoms, 8 k-points, light settings) to 6.5 min (112 atoms, 6 k-points, spin-polarised, light settings) on 16 vCPUs, summing to 77 min.", "r²SCAN relaxation, 2 runs (56 atoms, spin-polarised): 2.0 min (6 k-points, 6 steps) and 6.4 min (16 k-points, 7 steps) on 16 vCPUs.", "r²SCAN single point with band energies, 2 runs (112 atoms, 18 k-points, spin-polarised): 21 min (bands at 42 k-points) and 23 min (bands at 41 k-points) on 16 vCPUs (AMD EPYC).", "Together these used 35 vCPU-hours."]}}